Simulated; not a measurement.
{"formula": "PbS", "space_group": "Fm-3m", "property": "sound speeds, the Debye temperature, and rough estimates of the thermal conductivity", "method": {"name": "Christoffel's equation for sound, starting from the crystal as relaxed in LAK", "program": "VASP 6.6.1", "run_in": "LAK", "by_quantity": ["Debye temperature, longitudinal speed of sound, transverse speed of sound: LAK, from the elastic constants"], "in_general": "The elastic constants, from strained cells in the ground state's own method, give the speeds and the Debye temperature. Cahill's model gives the conductivity of a glass, and Slack's formula a rough one for the crystal, with no scattering calculated and the anharmonicity guessed from Poisson's ratio. In our test on 51 measured crystals, with r²SCAN's elastic constants, Slack's was typically off by a factor of 2.6, either way. The ground state's own program gives the stresses. Our own scripts fit the elastic constants to them, and apply the published formulas."}, "structure": {"cell": {"a": 6.105}, "sites": [["Pb", "4a", 0, 0, 0], ["S", "4b", 0.5, 0.5, 0.5]], "relaxed_in": "LAK", "starting_structure": "a measured one from the Crystallography Open Database"}, "values": {"longitudinal_sound_speed_of_a_polycrystal_in_km/s": 3.63, "shear_sound_speed_of_a_polycrystal_in_km/s": 2.06, "Debye_mean_of_the_sound_speeds_in_km/s": 2.25, "highest_sound_speed_in_any_direction_in_km/s": 4.1, "lowest_sound_speed_in_any_direction_in_km/s": 1.74, "acoustic_impedance_of_a_polycrystal_in_MRayl": 25.4, "Debye_temperature_from_the_elastic_constants_in_K": 220, "least_lattice_thermal_conductivity_at_300_K_by_Cahill's_model_in_W/(m_K)": 0.45, "lattice_thermal_conductivity_at_300_K_by_Slack's_formula_in_W/(m_K)": 10.6}, "notes_on_the_results": {"notes": ["Sound, from the elastic constants by VASP's LAK: in a polycrystal 3.63 km/s lengthwise and 2.06 in shear, from a bulk modulus of 52.7 GPa, a shear modulus of 29.7 GPa and a density of 6.99 g/cm³. Its acoustic impedance is 25.4 MRayl.", "The three waves' speeds in km/s are 4.10, 1.74 and 1.74 along a. Over all directions they range from 1.74 to 4.10.", "Debye temperature: 220 K, from a mean speed of 2.25 km/s, which is over the single crystal's directions and weights the slowest waves most.", "Cahill's model gives 0.45 W/(m K) at 300 K for the conductivity that its lattice would have as a glass, which is roughly the least that it could have.", "Slack's formula gives 11 W/(m K) at 300 K, for 2 atoms in the primitive cell and a Grüneisen parameter of 1.57, which is only guessed from Poisson's ratio, 0.26. No scattering of phonons was calculated."]}, "run_times": {"this_calculation": ["The learned potential PET-OMat, finite-difference Hessian to precondition DFT's relaxation, 2 runs (2 atoms): 1 s each on 4 vCPUs (AMD EPYC).", "VASP, LAK relaxation in a fixed cell for the elastic constants, 2 runs (2 atoms, 7×7×7 k-mesh, 1 step): 48 to 58 s each on 4 vCPUs.", "Together these used 7.2 vCPU-minutes."]}}